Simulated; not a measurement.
{"formula": "Co2Ni9Pd", "space_group": "P4/mmm", "property": "magnetic moments under pressure", "method": {"name": "r²SCAN, from cells of slightly less and more volume with the shape and atoms relaxed, at 0 K", "program": "dft", "known_error": "In our tests of r²SCAN on three strongly magnetic metals, the net moment's fall with pressure was within 12% of the measured one in two of them, but three times too small in YFe₂, and in 29 crystals whose d ln m/d ln V was 1 or more, another meta-GGA found no magnetic order in half, and typically differed by a factor of two in the rest."}, "notes": ["The remaining notes are on the crystal's structure and ground state.", "r²SCAN puts the magnetic metals Cr, Fe and Co too low in energy beside many of their compounds, so one that has been made can seem unstable, most of all where that element is among its competing phases.", "r²SCAN can give a metal moments that are too large, or that the real one lacks, and can choose the wrong order."], "values": {"log_moment_slope_with_log_volume": 0.54, "hydrostatic_bulk_modulus_GPa": 210}, "structure": {"cell": {"a": 3.562, "c": 10.398}, "sites": [["Co", "2g", 0, 0, 0.3362], ["Ni", "1c", 0.5, 0.5, 0], ["Ni", "2e", 0, 0.5, 0.5], ["Ni", "2h", 0.5, 0.5, 0.3377], ["Ni", "4i", 0, 0.5, 0.1777], ["Pd", "1a", 0, 0, 0]], "relaxed_in": "r²SCAN", "starting_structure": "a calculated one from the Alexandria database"}, "ground_state": {"method": "r²SCAN", "program": "dft", "energy_above_hull_meV_per_atom": 29, "magnetic_order": "ferromagnetic"}, "notes_on_the_results": {"notes": ["With 2% less and more volume (steps of 0.02 in ln V), and the shape and atoms relaxed, in the same magnetic order, the pressure changes by +4.40 and −4.00 GPa, which is a bulk modulus of 210 GPa. Each 1% of volume changes a by 0.37% and c by 0.27%.", "The integral of the spin density's size, which is 1.10 μB per atom, changes by −1.12% when squeezed and by +1.02% when stretched, so d ln m/d ln V is 0.54. The net moment changes by −0.105 and +0.089 μB per formula unit."]}, "run_times": {"this_property": ["r²SCAN relaxation in a fixed cell, 5 runs (12 atoms, 726 k-points, spin-polarised): from 12 s (1 step) to 79 s (3 steps) on 16 vCPUs, summing to 3.4 min."]}}